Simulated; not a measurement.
{"formula": "Sr2BN2Cl", "space_group": "Pnma", "property": "Seebeck coefficient against doping and temperature", "of": {"carriers": "holes"}, "method": {"name": "Boltzmann equation at a constant relaxation time, on HSE06's bands with spin–orbit coupling, as our own script fitted them to its levels and r²SCAN's", "program": "The DFT code and BoltzTraP2 26.3.1", "known_error": "In our only tests with gaps over 1 eV in r²SCAN, on three oxides and TiCoSb, whose gaps reach 2.2 eV, it fell short of all 14 measured coefficients, typically by a third. Our checks add no k-points between the lines that a note describes, so a value can occasionally be off by several times what they show, above all where many bands cross near an edge, as in a supercell."}, "notes": ["Each mass is that of one parabolic band with as many holes and the same conductivity or Seebeck coefficient.", "The values without an axis are for grains of all orientations side by side.", "While one sign of carrier conducts, the coefficient depends on how the relaxation time changes with energy, and not on its length. The second set of values has scattering in proportion to the density of states, which in doped crystals missed measurements by more, nearly always falling short, and sometimes had the wrong sign.", "Doping only moves the Fermi level in the static crystal's bands, which is crude at 10²¹ per cm³. Phonon drag and polarons are left out, and whether the crystal can be so doped or so heated isn't calculated.", "The remaining notes are on the crystal's structure and ground state.", "The gap in r²SCAN is typically 20 to 30% too narrow, by our tests."], "caution": "Some of these results are doubtful; see the notes after them.", "values": {"net_doping_per_cm3": [1e+18, 1e+19, 1e+20, 1e+21], "seebeck_coefficient_microvolt_per_K": {"300 K": [683, 485, 290, 112], "600 K": [762, 564, 366, 174], "900 K": [808, 609, 411, 216]}, "seebeck_coefficient_with_scattering_by_density_of_states_microvolt_per_K": {"300 K": [628, 430, 236, 70], "600 K": [712, 514, 316, 124], "900 K": [763, 565, 367, 171]}, "seebeck_coefficient_by_axis_microvolt_per_K": {"a": {"300 K": [690, 492, 296, 116], "600 K": [763, 565, 367, 172], "900 K": [805, 607, 408, 212]}, "b": {"300 K": [682, 484, 288, 107], "600 K": [756, 558, 360, 166], "900 K": [799, 600, 402, 206]}, "c": {"300 K": [634, 436, 239, 70], "600 K": [765, 567, 372, 204], "900 K": [846, 648, 451, 265]}}, "conductivity_over_relaxation_time_1e18_per_ohm_m_s": {"300 K": [0.011, 0.11, 1.1, 9.2], "600 K": [0.0073, 0.073, 0.72, 6.3], "900 K": [0.0049, 0.049, 0.48, 4.4]}, "conductivity_over_relaxation_time_by_axis_1e18_per_ohm_m_s": {"a": {"300 K": [0.025, 0.25, 2.5, 22], "600 K": [0.017, 0.17, 1.7, 15], "900 K": [0.011, 0.11, 1.1, 10]}, "b": {"300 K": [0.0048, 0.048, 0.47, 4.0], "600 K": [0.0031, 0.031, 0.3, 2.6], "900 K": [0.002, 0.02, 0.2, 1.7]}, "c": {"300 K": [0.0032, 0.032, 0.3, 1.6], "600 K": [0.0017, 0.017, 0.16, 1.3], "900 K": [0.0012, 0.012, 0.12, 1.1]}}, "fermi_level_below_the_valence_band_top_eV": {"300 K": [-0.14, -0.08, -0.02, 0.06], "600 K": [-0.35, -0.23, -0.11, 0.02], "900 K": [-0.59, -0.41, -0.23, -0.04]}, "conductivity_mass_in_electron_masses": {"300 K": [2.5, 2.5, 2.6, 3.1], "600 K": [3.8, 3.9, 3.9, 4.5], "900 K": [5.8, 5.8, 5.8, 6.5]}, "seebeck_mass_in_electron_masses": {"300 K": [4.4, 4.4, 4.4, 4.1], "600 K": [4.0, 4.0, 4.0, 3.8], "900 K": [3.8, 3.8, 3.8, 3.7]}, "highest_power_factor_over_relaxation_time_1e10_W_per_m_K2_s": {"300 K": 13, "600 K": 19, "900 K": 20}, "doping_at_that_power_factor_per_cm3": {"300 K": 5e+20, "600 K": 9e+20, "900 K": 1e+21}, "seebeck_coefficient_at_that_power_factor_microvolt_per_K": {"300 K": 164, "600 K": 186, "900 K": 216}, "gap_of_these_bands_eV": 3.89}, "structure": {"cell": {"a": 12.43, "b": 4.177, "c": 9.222}, "sites": [["Sr", "4c", 0.0876, 0.25, 0.1171], ["Sr", "4c", 0.1703, 0.25, 0.5596], ["B", "4c", 0.3338, 0.25, 0.3285], ["N", "4c", 0.2856, 0.25, 0.199], ["N", "4c", 0.3773, 0.25, 0.4624], ["Cl", "4c", 0.4376, 0.25, 0.8549]], "relaxed_in": "r²SCAN", "starting_structure": "a measured one from the Crystallography Open Database"}, "ground_state": {"method": "r²SCAN", "program": "dft", "energy_above_hull_meV_per_atom": 0, "magnetic_order": "none"}, "notes_on_the_results": {"notes": ["The bands are r²SCAN's, corrected by a fit to HSE06's own levels at 36 k-points. Near the edges the fit misses a point that is left out of it by about 4 meV, on average.", "The bands have a gap of 3.89 eV, against a gap of 3.23 eV in r²SCAN with spin–orbit coupling.", "The sums count the calculated bands' states within 1.2 eV of the band edges, with BoltzTraP2's limit on the Fermi function's argument (fd._FD_XMAX) set to 60. For the second set, our script finds the mean squared velocity at each energy in bins of 0.005 meV, on up to eight randomly shifted k-meshes.", "BoltzTraP2 interpolated the bands from 531 k-points that symmetry leaves distinct, and misses further points near the edges by about 1 meV. The crystal's lattice planes lie up to 12.4 Å apart, so each k-point near a band edge was put on a line of 16 across the zone, at right angles to those planes. As a check, the sums were repeated with lines of half as many, and with a Fourier series that is smoother from one line to the next, each time with other random shifts. That changes the given tables of Seebeck coefficients and conductivities by 3% or less, with a coefficient's size taken as at least 86 μV/K and at most 500.", "The highest power factor is sought among the dopings of 10¹⁷ to 10²¹ per cm³ that give the coefficient the carriers' own sign, and leave the Fermi level within 0.5 eV of the gap. At 900 K it is still rising at one of those limits."]}, "run_times": {"this_property": ["r²SCAN+SOC single point with band energies, 5 runs (24 atoms, 20 k-points): from 17 s (bands at 6 k-points) to 2.5 min (bands at 49 k-points) on 16 vCPUs, summing to 4.8 min.", "Gaussian-process model of a hybrid's correction to the bands, 3 runs: 1 to 2 s each on 4 vCPUs, summing to 4 s.", "HSE06+SOC single point with band energies, 2 runs (24 atoms, 8 k-points, light settings): 98 s (bands at 12 k-points) and 2.3 min (bands at 18 k-points) on 32 vCPUs (AMD EPYC).", "r²SCAN+SOC single point with band energies, 5 runs (24 atoms, 20 k-points): from 54 s to 4.5 min (both of those: bands at 86 k-points) on 16 vCPUs (Intel Xeon), summing to 12 min.", "BoltzTraP2, band interpolation and Boltzmann transport, 3 runs (24 atoms, 12 bands): from 17 s (289 irreducible k-points) to 25 s (531 irreducible k-points) on 4 vCPUs (AMD EPYC), summing to 61 s.", "Together these used 6.6 vCPU-hours."]}}